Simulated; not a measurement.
{"material": "amorphous La₄₉Al₂₈Zr₂₃ oxide", "family": "amorphous high-κ oxides", "design": {"base": "La", "second": "Al", "second_percent": 28, "third": "Zr", "third_percent": 23, "fourth": null, "fourth_percent": 0, "nitrogen": 0}, "nominal_atomic_percent": {"Al": 10.71, "La": 18.74, "O": 61.76, "Zr": 8.8}, "method": "One cell of this glass, which learned potentials quenched from the melt and DFT then relaxed. One cell's values scatter about the glass's. Springs kept the hot anions from pairing. So fast a quench leaves more disorder than a real glass has, and the composition may really crystallise or unmix. VASP then calculated the cells in r²SCAN+rVV10 at one k-point, without spin. A cell counts as relaxed if no force is over 0.15 eV/Å. A learned potential proposes how the ions follow a strain or a field, and directions in which it slides are pinned. That can leave one cell's modulus a fifth too high. The moduli are Voigt's averages, an upper bound. Neighbours are counted within 1.32 times the cation's usual distance to its three nearest anions, and their means are over the cations. The mean bond length averages each kind of bond's median. The formation energy is from the elements' crystals and molecules, whose runs had their own cutoff and k-meshes, with no correction. The electrons' responses are plain r²SCAN's. The spectrum is of independent electrons on a finer mesh, with the empty bands raised by HSE06's shift. Tauc's line is fitted where α is 30,000 to 200,000 per cm, and no gap is given where it ends well below the cells' lowest transitions. The index is at 633 nm, from ε∞ in a finite field, with that spectrum's dispersion.", "check_against_measurements": {"summary": "Against measurements on dense films and bulk glasses of oxides and oxynitrides, this method's mean error, and its root-mean-square error in a change, were: density 1% low and 5% (45 cases); Young's modulus 18% low and 21% (29 cases); index 1% high and 3% (34 cases); dielectric constant κ 3% low and 37% (76 cases); Tauc gap 13% low and 23% (31 cases, and 1 with no value). Over amorphous materials of all sorts, they were 1% high and 2% for 50 bond lengths, and 1% high and 13% for 53 coordination numbers. No formation energy or thermal conductivity was compared.", "properties": {"density": {"bar": "met", "least_change_taken_as_resolved": "12%"}, "Young's modulus": {"bar": "missed, with an error in a change of 21% (23% among films), against a bar of 11% and 64% for predicting no change", "least_change_taken_as_resolved": "26%"}, "refractive index": {"bar": "missed, with an error in a change of 4.1% among films, against a bar of 3.5% and 19% for predicting no change", "least_change_taken_as_resolved": "7%"}, "dielectric constant κ": {"bar": "missed, with an error in a change of 37% (45% among films), against a bar of 15% and 90% for predicting no change", "least_change_taken_as_resolved": "57%"}, "Tauc gap": {"bar": "missed, with an error in a change of 23%, against a bar of 9% and 39% for predicting no change", "least_change_taken_as_resolved": "26%"}, "mean bond length": {"bar": "missed, with an error in a change of 2.7% among films, against a bar of 2% and 22% for predicting no change", "least_change_taken_as_resolved": "4%"}, "mean coordination number": {"bar": "missed, with an error in a change of 13% (15% among films), against a bar of 10% and 69% for predicting no change", "least_change_taken_as_resolved": "17%"}}}, "known_limit": "In the comparison with measurements, five of nine films with much La or Zr had a calculated κ of 1.6 to 1.8 times the measured one, though two of LaLuO₃ had a third too little. So a rise in κ that comes from adding either may not be real.", "atoms_in_the_cell": {"Al": 11, "La": 19, "O": 63, "Zr": 9}, "density_g_per_cm3": 5.514, "youngs_modulus_gpa": 107.083, "mean_coordination": 6.154, "mean_bond_length_angstrom": 2.287, "formation_energy_ev_per_atom": -3.602, "static_dielectric_constant": 21.707, "refractive_index": 2.016, "tauc_gap_ev": 5.334, "bulk_modulus_gpa": 93.901, "shear_modulus_gpa": 40.873, "electronic_dielectric_constant": 3.948, "hse06_gap_between_levels_at_gamma_ev": 5.039, "failures": [], "structure_from_the_learned_potential": {"cubic_cell_side_angstrom": 11.305, "positions_angstrom": {"Al": [[7.09, 6.311, 10.83], [6.417, 5.424, 2.154], [2.169, 3.52, 7.579], [11.036, 0.837, 1.132], [8.469, 7.761, 6.347], [9.311, 1.052, 10.15], [10.959, 9.537, 2.512], [10.249, 5.423, 9.132], [9.507, 5.061, 0.389], [1.856, 8.128, 3.819], [11.113, 3.441, 2.792]], "La": [[7.351, 4.533, 7.901], [10.16, 2.126, 6.663], [5.028, 8.323, 9.421], [5.855, 7.144, 4.929], [11.123, 5.4, 5.498], [1.469, 0.292, 8.721], [8.869, 7.211, 2.8], [10.936, 9.544, 6.315], [3.359, 9.897, 6.343], [8.436, 10.958, 3.805], [9.702, 8.57, 10.458], [2.721, 10.198, 0.532], [1.295, 3.04, 10.671], [1.216, 6.484, 1.144], [1.306, 0.642, 4.12], [4.436, 2.516, 1.388], [7.576, 10.91, 7.518], [3.159, 4.562, 4.297], [4.996, 1.493, 9.513]], "O": [[5.974, 10.556, 9.635], [8.756, 8.914, 7.646], [2.902, 1.127, 10.748], [2.993, 6.614, 8.906], [2.924, 9.603, 9.442], [0.267, 7.956, 2.996], [9.165, 0.061, 6.021], [2.78, 8.076, 2.314], [1.739, 8.261, 7.117], [5.15, 3.446, 10.749], [6.528, 7.401, 2.474], [5.885, 2.395, 7.557], [4.415, 5.476, 5.97], [0.767, 4.898, 3.098], [2.816, 4.368, 0.571], [0.89, 8.504, 11.174], [7.897, 5.588, 1.03], [10.012, 7.301, 5.592], [5.893, 5.988, 9.429], [11.053, 2.84, 4.477], [5.078, 2.933, 4.419], [5.565, 5.914, 0.582], [0.663, 10.755, 1.706], [6.068, 0.214, 5.32], [9.693, 3.825, 1.767], [7.394, 6.443, 6.696], [3.091, 3.821, 9.05], [2.161, 6.746, 4.865], [1.763, 9.626, 4.668], [7.281, 8.127, 10.792], [11.056, 0.99, 10.667], [0.669, 2.176, 1.846], [6.611, 10.516, 2.362], [4.954, 9.267, 0.557], [9.39, 9.234, 1.793], [10.69, 10.465, 3.984], [8.583, 10.755, 10.561], [8.637, 5.667, 9.953], [4.599, 8.06, 7.021], [4.662, 5.732, 2.994], [0.851, 2.56, 8.252], [3.757, 0.58, 7.644], [6.44, 3.576, 2.073], [6.39, 1.111, 0.499], [7.79, 8.62, 4.931], [0.796, 0.283, 6.454], [9.928, 4.612, 7.624], [11.049, 6.961, 9.061], [1.618, 5.03, 6.845], [8.08, 3.349, 5.986], [3.791, 0.339, 2.174], [4.548, 9.068, 4.212], [10.916, 4.619, 10.587], [0.12, 9.719, 8.767], [9.03, 1.16, 8.441], [8.643, 2.568, 10.767], [7.959, 1.932, 3.435], [3.522, 0.438, 4.836], [9.376, 0.84, 1.623], [10.211, 6.645, 0.863], [3.456, 7.035, 11.284], [2.926, 2.863, 6.132], [7.352, 5.336, 3.785]], "Zr": [[4.087, 5.168, 10.374], [4.635, 7.506, 1.631], [7.051, 3.407, 4.309], [1.432, 8.146, 9.216], [3.032, 6.609, 6.895], [6.798, 10.364, 0.267], [5.021, 10.842, 3.598], [4.63, 1.728, 6.102], [8.012, 2.344, 1.32]]}}, "structure_relaxed_by_dft": {"cubic_cell_side_angstrom": 11.279, "positions_angstrom": {"Al": [[7.08, 6.289, 10.795], [6.403, 5.42, 2.143], [2.164, 3.511, 7.555], [11.007, 0.835, 1.125], [8.449, 7.73, 6.353], [9.289, 1.085, 10.125], [10.918, 9.517, 2.491], [10.245, 5.385, 9.118], [9.482, 5.023, 0.393], [1.848, 8.106, 3.802], [11.087, 3.43, 2.795]], "La": [[7.351, 4.499, 7.885], [10.145, 2.122, 6.649], [5.02, 8.307, 9.4], [5.844, 7.133, 4.914], [11.1, 5.383, 5.494], [1.458, 0.279, 8.701], [8.858, 7.191, 2.78], [10.911, 9.51, 6.292], [3.337, 9.883, 6.336], [8.4, 10.926, 3.819], [9.68, 8.56, 10.35], [2.714, 10.181, 0.532], [1.312, 3.02, 10.649], [1.192, 6.465, 1.138], [1.305, 0.641, 4.1], [4.413, 2.55, 1.416], [7.569, 10.881, 7.53], [3.135, 4.541, 4.287], [4.99, 1.488, 9.505]], "O": [[5.976, 10.53, 9.612], [8.738, 8.861, 7.679], [2.896, 1.124, 10.726], [2.989, 6.58, 8.875], [2.92, 9.586, 9.401], [0.25, 7.937, 2.991], [9.163, 0.045, 6.037], [2.755, 8.061, 2.288], [1.724, 8.234, 7.097], [5.146, 3.439, 10.739], [6.512, 7.392, 2.459], [5.874, 2.415, 7.541], [4.419, 5.448, 5.947], [0.768, 4.892, 3.1], [2.806, 4.378, 0.567], [0.873, 8.495, 11.139], [7.872, 5.562, 1.014], [9.985, 7.271, 5.58], [5.891, 5.96, 9.405], [11.044, 2.81, 4.471], [5.043, 2.888, 4.363], [5.547, 5.917, 0.573], [0.657, 10.728, 1.696], [6.038, 0.194, 5.34], [9.664, 3.826, 1.796], [7.372, 6.408, 6.668], [3.103, 3.798, 9.017], [2.185, 6.734, 4.847], [1.742, 9.6, 4.655], [7.269, 8.109, 10.762], [11.033, 0.992, 10.633], [0.667, 2.171, 1.846], [6.585, 10.513, 2.366], [4.95, 9.262, 0.571], [9.329, 9.229, 1.802], [10.657, 10.448, 3.965], [8.578, 10.751, 10.504], [8.629, 5.641, 9.922], [4.599, 8.044, 6.999], [4.653, 5.695, 2.972], [0.851, 2.555, 8.241], [3.754, 0.588, 7.634], [6.429, 3.579, 2.077], [6.383, 1.106, 0.504], [7.775, 8.63, 4.963], [0.816, 0.265, 6.445], [9.924, 4.573, 7.608], [11.05, 6.919, 9.035], [1.627, 5.024, 6.832], [8.082, 3.347, 5.953], [3.73, 0.367, 2.203], [4.518, 9.035, 4.173], [10.917, 4.608, 10.587], [0.112, 9.682, 8.744], [8.956, 1.235, 8.428], [8.655, 2.611, 10.767], [7.929, 1.922, 3.43], [3.501, 0.439, 4.843], [9.348, 0.834, 1.611], [10.178, 6.622, 0.857], [3.447, 7.059, 11.223], [2.898, 2.854, 6.097], [7.353, 5.337, 3.77]], "Zr": [[4.079, 5.16, 10.335], [4.619, 7.496, 1.625], [7.022, 3.408, 4.294], [1.453, 8.11, 9.202], [3.039, 6.599, 6.862], [6.813, 10.323, 0.279], [4.995, 10.826, 3.598], [4.614, 1.731, 6.095], [7.974, 2.328, 1.325]]}}, "run_times": ["melt and quench on the learned potential PET-MAD-S 1.6 (with VASP's single points, to correct its pressure), 6 runs (102 atoms): 8,318 to 8,882 s each on 4 vCPUs (AMD EPYC).", "r²SCAN+rVV10 relaxation in VASP, 6 runs (102 atoms): 332 to 1,400 s each on 16 vCPUs (AMD EPYC, Intel Xeon).", "r²SCAN response to a field in VASP, 4 runs (102 atoms): 1,962 to 3,573 s each on 16 vCPUs (AMD EPYC, Intel Xeon).", "r²SCAN+rVV10 force constants in VASP, 4 runs (102 atoms): 772 to 1,973 s each on 16 vCPUs (AMD EPYC, Intel Xeon).", "r²SCAN+rVV10 elastic constants in VASP, 6 runs (102 atoms): 1,376 to 2,970 s each on 16 vCPUs (AMD EPYC, Intel Xeon).", "HSE06 levels in VASP, 4 runs (102 atoms): 460 to 773 s each on 16 vCPUs (AMD EPYC).", "r²SCAN optical spectrum in VASP, 4 runs (102 atoms): 865 to 1,169 s each on 16 vCPUs (Intel Xeon)."]}